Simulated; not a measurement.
{"formula": "Ba3CaIr2O9", "space_group": "P-3m1", "property": "Mössbauer parameters", "of": {"nucleus": "193Ir"}, "method": {"name": "r²SCAN", "program": "dft", "known_error": "These runs use the DFT code's usual PAW data, as the ground state did."}, "notes": ["The hyperfine field rests on the calculated magnetic order, leaves out its orbital and dipolar parts, which can be as large, and isn't given as a value. It has hardly been tested at this nucleus, and may be several times off.", "Spin–orbit coupling is left out, which can move the gradients at and beside Ir. In our tests it moved some heavy elements' by next to nothing, and Bi's in Bi₂Se₃ by over half.", "The gradients are those of the magnetic state, whose order, uneven filling of the orbitals or slight distortion can give a site a gradient or an asymmetry that the structure's symmetry forbids.", "The gradient at Ir depends on how its open d shell is filled, which spin–orbit coupling, left out here, can change. In our tests on four salts of Fe with nearly degenerate d orbitals, the splittings were mostly 1.6 to 3 times too large.", "The remaining notes are on the crystal's structure and ground state.", "Without a U, r²SCAN can turn an insulating oxide or halide with moments into a metal.", "The magnetic orders were compared without spin–orbit coupling, which is strong on Ir, and can change which is lowest.", "r²SCAN can give a metal moments that are too large, or that the real one lacks, and can choose the wrong order."], "caution": "The crystal's structure or ground state is in some doubt; see the notes after the results.", "values": {"sites": {"Ir": {"isomer_shift_mm_per_s": -0.19, "quadrupole_splitting_mm_per_s": -0.51, "Vzz_1e21_V_per_m2": -3.33, "asymmetry": 0, "Vzz_axis": "along c", "contact_hyperfine_field_T": null}}}, "structure": {"cell": {"a": 5.826, "c": 7.165}, "sites": [["Ba", "1a", 0, 0, 0], ["Ba", "2d", "1/3", "2/3", 0.3349], ["Ca", "1b", 0, 0, 0.5], ["Ir", "2d", "1/3", "2/3", 0.8416], ["O", "3e", 0.5, 0, 0], ["O", "6i", 0.1787, 0.8213, 0.6861]], "relaxed_in": "r²SCAN", "starting_structure": "a calculated one from the Materials Project"}, "ground_state": {"method": "r²SCAN", "program": "dft", "energy_above_hull_meV_per_atom": 2, "magnetic_order": "antiferromagnetic", "kind_of_order_is_decided_in_this_method": false}, "notes_on_the_results": {"notes": ["The parameters are for atoms at rest. Velocities are for the γ ray of 73 keV. The splitting has the sign of eQVzz, for the ground level's tabulated quadrupole moment Q of +751 mb (Stone, IAEA, INDC(NDS)-0833, 2021).", "At Ir, a coarser mesh of k-points changes the quadrupole splitting by 0.04 mm/s.", "At Ir the calculation gives a contact hyperfine field of size 61.7 T.", "By Löwdin's projections in the DFT code, Ir's d orbitals hold 6.79 electrons, and dxy + dx²−y² − (dxz + dyz)/2 − dz² is −0.03, with z along the axis of Vzz. These counts move charge from anions to cations, so they compare only between sites with like neighbours, and to about 0.03 electron. A positive imbalance makes Vzz more positive, but uneven p orbitals, which aren't counted, often outweigh it.", "The isomer shift is against Ir metal, from the density at the nucleus by a straight line that is fitted to the measured shifts of 7 sites. So few sites make the known error itself unsure, and five of them are complex ions, which we calculated in salts of our own choice.", "The remaining notes are on the crystal's structure and ground state.", "The magnetic order is undecided, since the lowest states are too close to rank with confidence.", "The Ir ions lie on a symmetry axis and, by a rough count from the net moment, may have their d level partly filled, and no run started from a Jahn–Teller distortion that alternates from ion to ion. So r²SCAN could have missed a gap that needs such a distortion, or an order of the orbitals or charges.", "Spin–orbit coupling takes the ground state's density of states at the Fermi level from 0.16 to 0.21 per eV per atom.", "By the formula's charges, its Ir has four 5d electrons, and in an octahedron spin–orbit coupling usually leaves such an ion with no moment (J = 0). So the real crystal may well have no moments on Ir, and no order of them. In our tests K₂OsBr₆ and Ba₂YIrO₆ kept their moments even with the coupling, though both are really non-magnetic (Warzanowski et al., doi:10.1103/PhysRevB.108.125120, 2023; and Hammerath et al., arXiv:1707.06027, 2017)."]}, "run_times": {"this_property": ["r²SCAN single point with electric field gradients (30 atoms, 243 k-points, spin-polarised): 31 s on 16 vCPUs (Intel Xeon).", "r²SCAN single point with electric field gradients on a coarser k-mesh as a check (30 atoms, 144 k-points, spin-polarised): 78 s on 4 vCPUs (Intel Xeon).", "r²SCAN single point (30 atoms, 288 k-points, spin-polarised): 77 s on 16 vCPUs (Intel Xeon).", "Together these used 34 vCPU-minutes."]}}